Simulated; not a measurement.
{"formula": "BN", "space_group": "F-43m", "property": "the elastic constants, and the bulk, shear and Young's moduli", "method": {"name": "small strains, starting from the crystal as relaxed in rVV10", "program": "VASP 6.6.1", "run_in": "rVV10", "as_run": ["VASP strained the relaxed crystal, in rVV10."], "in_general": "The cell is strained slightly along each independent direction, its atoms are relaxed, and the elastic constants are read from the stresses, in the ground state's own method and magnetic order. The moduli are Hill's means for a dense polycrystal at 0 K. They say how a perfect crystal gives at first, and nothing of when it yields or breaks. Our DFT code, VASP or ABINIT gives the forces and stresses, and our own scripts fit the constants to them. Outside our DFT code they also relax the atoms, and they correct VASP's stress for its cutoff."}, "notes": ["VASP strained the relaxed crystal, in rVV10."], "values": {"bulk_modulus_in_GPa": 361, "shear_modulus_in_GPa": 374, "Young's_modulus_in_GPa": 834}, "structure": {"cell": {"a": 3.639}, "sites": [["B", "4a", 0, 0, 0], ["N", "4c", 0.25, 0.25, 0.25]], "relaxed_in": "rVV10", "starting_structure": "a measured one from the Crystallography Open Database"}, "notes_on_the_results": {"notes": ["Elastic constants in GPa (atoms relaxed under strains of about 1%): C₁₁ = 770, C₁₂ = 156, C₄₄ = 427.", "A polycrystal, by Hill's mean: bulk modulus 361 GPa, shear modulus 374 GPa, Young's modulus 834 GPa, Poisson's ratio 0.11."]}, "run_times": {"this_calculation": ["The learned potential PET-OMat, finite-difference Hessian to precondition DFT's relaxation, 2 runs (2 atoms): 8 s each on 4 vCPUs (AMD EPYC).", "VASP, rVV10 relaxation in a fixed cell for the elastic constants, 2 runs (2 atoms, 11×11×11 k-mesh, 2 steps): 14 to 15 s each on 16 vCPUs (AMD EPYC).", "Together these used 8.8 vCPU-minutes."]}}